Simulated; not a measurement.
{"formula": "YTaO4", "space_group": "P2/c", "property": "the band gap as a Kohn–Sham gap plus an explicit derivative discontinuity", "method": {"name": "the GLLB-SC potential, starting from the crystal as relaxed in r²SCAN", "program": "GPAW 26.7.0", "run_in": "GLLB-SC", "in_general": "Kuisma and colleagues' potential (2010) models exact exchange, and jumps when an electron is added. It runs self-consistently on the ground state's structure, in any antiferromagnetic order, without spin–orbit coupling. Against measured gaps (Tran and Blaha's list, 2017), at measured cells, ours err by 0.35 eV without bias for 29 common s–p semiconductors. They average 0.8 eV too high for 19 wide-gap insulators, and 0.9 too low for four copper(I) compounds. GPAW gives the levels and the discontinuity, and our own scripts find the band edges. Any check in JDFTx uses pseudopotentials from an atomic solver of our own, since it can't read GPAW's files."}, "structure": {"cell": {"a": 5.115, "b": 5.459, "c": 5.305, "beta": 96.46}, "sites": [["Y", "2e", 0, 0.234, 0.25], ["Ta", "2f", 0.5, 0.6947, 0.25], ["O", "4g", 0.2512, 0.0841, 0.5994], ["O", "4g", 0.2683, 0.4367, 0.9925]], "relaxed_in": "r²SCAN", "starting_structure": "a measured one from the Crystallography Open Database"}, "values": {"band_gap_in_GLLB-SC_in_eV": 6.75, "excess_of_the_least_direct_gap_over_the_band_gap_in_GLLB-SC_in_eV": 0.33}, "notes_on_the_results": {"notes": ["Band gap in GLLB-SC, by GPAW, on the structure that r²SCAN gave: 6.75 eV, indirect, from Γ to a point near k = (0.33, 0.5, 0.37). The least direct gap is 7.08 eV, at a point near k = (0.22, 0.26, 0.27). Here k is in the reciprocal axes of the conventional cell.", "The Kohn–Sham levels lie 5.31 eV apart, and the derivative discontinuity raises the empty ones by 1.44 eV.", "Band gap in r²SCAN itself, by our DFT code in the ground state: 4.59 eV, indirect, from Γ to a point near k = (0.34, 0.5, 0.36)."]}, "run_times": {"this_calculation": ["GPAW, GLLB-SC ground state and band-edge search (12 atoms, 72 k-points): 2.8 min on 16 vCPUs (AMD EPYC)."]}}